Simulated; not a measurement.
{"formula": "TcI2F2", "space_group": "Immm", "property": "relaxed structure and formation energy", "method": {"name": "r²SCAN+rVV10", "program": "dft", "known_error": "On crystals of molecules or chains in our tests, it missed measured formation enthalpies by 0.07 eV per atom and volumes by 3% on average; but in 131 F-rich crystals, r²SCAN+rVV10, mostly without a U, made every volume smaller than the measured one, by 6% on average. Its competing phases and elements may have used any of our builds. Put on one zero, their energies agreed within 0.13 meV per atom in nine of ten, but about one magnetic run in fifty ended in another state."}, "notes": ["The values with spin–orbit coupling rest on a further run, with no atom moved and the spins started along c. All the others leave it out.", "The hull is built from a list of measured and predicted phases of these elements, in the same method. Most of those were relaxed by a learned potential and then loosely by DFT, which in a few left the potential's cell as it was.", "In our tests the cohesive energies of 22 transition metals missed by 0.4 eV per atom on average, and a compound carries its elements' errors in proportion.", "The density takes Tc's mass number as 98.", "A label such as I1 counts that element's sites, in the structure's order.", "The formation energy is relative to hcp Tc, solid I₂ and F₂ molecules.", "Our list of phases has no other structure of this formula, so none was compared.", "Technetium has no stable isotope, so this crystal is radioactive.", "Its gap is called direct or indirect in the zone of the magnetic cell, which is twice as large as the crystal's primitive cell and folds its bands.", "Without a U, the gap in r²SCAN+rVV10 of a compound with moments on an open d shell can be several times too narrow.", "r²SCAN+rVV10 can choose the wrong magnetic order, or give one to a crystal that really has none."], "values": {"formation_energy_eV_per_atom": -1.248, "energy_above_hull_meV_per_atom": 55, "cohesive_energy_eV_per_atom": 3.51, "band_gap_eV": 0.8, "gap_is_direct": false, "least_direct_gap_eV": 0.92, "density_g_per_cm3": 5.59, "volume_Å3_per_atom": 23.13, "magnetic_order": "antiferromagnetic", "kind_of_order_is_decided_in_this_method": true, "net_moment_μB_per_formula_unit": 0.0, "formation_energy_with_spin_orbit_eV_per_atom": -1.245, "band_gap_with_spin_orbit_eV": 0.84, "dimensions_of_bonding": 1, "is_polar": false, "nearest_neighbours_Å": {"Tc–F": 1.92, "Tc–I": 2.66}, "neighbours": {"Tc": "2 F at 1.92 Å (179° apart), 4 I (2 at 2.66 and 2 at 2.76 Å) and 1 Tc at 3.03 Å [TcF₂I₄ octahedron, angles 81 to 110°]", "I1": "2 Tc at 2.66 Å (70° apart)", "I2": "2 Tc at 2.76 Å (99° apart)", "F": "1 Tc at 1.92 Å"}, "lowest_mixture_of_other_formulas": [{"formula": "TcF4", "space_group": "Fdd2", "share_of_atoms": 0.5, "formation_energy_eV_per_atom": -2.39, "structure_is_from": "our own calculations"}, {"formula": "TcI4", "space_group": "Pbca", "share_of_atoms": 0.5, "formation_energy_eV_per_atom": -0.215, "structure_is_by_analogy": true}], "energy_above_that_mixture_meV_per_atom": 55}, "structure": {"cell": {"a": 7.222, "b": 7.898, "c": 8.112}, "sites": [["Tc", "4e", 0.2101, 0, 0], ["I", "4i", 0, 0, 0.2694], ["I", "4j", 0.5, 0, 0.2208], ["F", "8n", 0.2132, 0.2436, 0]], "relaxed_in": "r²SCAN+rVV10", "before_relaxation": {"source": "a calculated one from the Alexandria database", "space_group": "Immm", "cell": {"a": 7.29, "b": 8.347, "c": 8.608}, "sites": [["Tc", "4e", 0.2083, 0, 0], ["I", "4i", 0, 0, 0.2557], ["I", "4j", 0.5, 0, 0.2072], ["F", "8n", 0.213, 0.2329, 0]]}}, "notes_on_the_results": {"notes": ["DFT reaches this structure both by itself and after a learned potential has taken the relaxation's first steps. No distortion of lower symmetry was looked for, except any that an order of spins or orbitals brings, so the crystal may be unstable against one.", "Through its 4 I and 2 F, Tc shares edges with 2 Tc.", "The strongest bonds, judged by their lengths, form chains, and the shortest contact between those is I–F at 3.41 Å."]}, "run_times": {"relaxation_and_ground_state": ["The learned potential PET-MAD, first guess at the structure, which DFT may not use (10 atoms): 13 s on 4 vCPUs (AMD EPYC).", "r²SCAN+rVV10 single point, 7 runs (10 atoms): from 7 s (108 k-points, light settings) to 24 s (108 k-points, spin-polarised, light settings) on 4 vCPUs, summing to 88 s.", "r²SCAN+rVV10 single point, 7 runs (20 atoms, spin-polarised, light settings): from 5 s (54 k-points) to 16 s (64 k-points) on 16 vCPUs, summing to 66 s.", "r²SCAN+rVV10 relaxation, 9 runs (spin-polarised): from 7 s (10 atoms, 4×4×4 k-mesh, 2 steps) to 45 s (20 atoms, 48 k-points, 7 steps) on 16 vCPUs, summing to 3.2 min.", "r²SCAN+rVV10 single point with band energies, 3 runs (20 atoms, spin-polarised): from 22 s (30 k-points, bands at 13 k-points) to 68 s (96 k-points, bands at 79 k-points) on 16 vCPUs (Intel Xeon), summing to 1.9 min.", "r²SCAN+rVV10+SOC single point with band energies (20 atoms, 30 k-points, bands at 13 k-points): 77 s on 16 vCPUs (Intel Xeon).", "Together these used 2.1 vCPU-hours."]}}